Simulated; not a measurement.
{"formula": "V3MoS8", "space_group": "Cm", "property": "surface energy and work function", "of": {"face": "(1 0 0)", "terminations": ["2 S, with 2 V at 1.48 Å beneath it as cut", "2 S, with VMo at 1.51 Å beneath it as cut"]}, "method": {"name": "r²SCAN+rVV10 on a slab", "program": "dft", "known_error": "In our r²SCAN tests on four faces of Fe and Ni, work functions were 0.25 to 1.0 eV too low, and Fe's mean surface energy matched measurement; other magnets' are untested."}, "notes": ["The slab was started in the crystal's magnetic order, and no other was tried at the face.", "The surface stress is rough: in our test on one face of a metal, it went from 0.8 to 1.9 N/m with the mesh and the thickness.", "Layers, chains or molecules can stay where they began, with forces under the limit, so the outer atoms' moves are unsure.", "The moments are sizes, for each element's outermost atoms, however deep those lie. Each is within a sphere whose radius is about 0.4 of its atom's shortest bond, so a change in that bond at the face changes the value by that alone.", "The cut breaks no bond between nearest neighbours.", "The slab's two sides differ, so its energy and stress are their means, and any pair of numbers is in the order of the terminations.", "The slab is bare and stoichiometric. A learned potential (PET-OMat) chose its cut, and r²SCAN+rVV10 relaxed it from the crystal's own positions, with its middle held. A reconstruction may have been missed, and no other thickness was tried.", "The remaining notes are on the crystal's structure and ground state.", "Without a U, r²SCAN+rVV10 can turn an insulating sulfide or selenide with moments into a metal, as r²SCAN did GaV₄S₈ in our tests, though most such metals had no gap in HSE06 either.", "r²SCAN+rVV10 can give a metal moments that are too large, or that the real one lacks, and can choose the wrong order."], "caution": "The crystal's structure or ground state is in some doubt; see the notes after the results.", "values": {"mean_surface_energy_J_per_m2": 0.2, "cleavage_energy_meV_per_A2": 25.0, "work_function_eV": [5.98, 6.18], "mean_tensile_surface_stress_averaged_over_directions_N_per_m": 0.1, "outer_atoms_move_out_from_slab_middle_A": [{"S": 0.0}, {"S": 0.0}], "moment_within_spheres_of_topmost_atoms_μB": [{"V": 0.91}, {"V": 0.51}], "their_moment_within_spheres_in_the_crystal_μB": [{"V": 0.91}, {"V": 0.5}]}, "structure": {"cell": {"a": 24.151, "b": 3.174, "c": 5.515, "beta": 94.37}, "sites": [["V", "2a", 0, 0, 0], ["V", "2a", 0.2506, 0, 0.7456], ["V", "2a", 0.5001, 0, 0.5], ["Mo", "2a", 0.7506, 0, 0.2528], ["S", "2a", 0.0616, 0, 0.3535], ["S", "2a", 0.1879, 0, 0.0574], ["S", "2a", 0.3134, 0, 0.0993], ["S", "2a", 0.4388, 0, 0.8125], ["S", "2a", 0.5615, 0, 0.8537], ["S", "2a", 0.6885, 0, 0.5696], ["S", "2a", 0.8129, 0, 0.611], ["S", "2a", 0.9388, 0, 0.3129]], "relaxed_in": "r²SCAN+rVV10", "starting_structure": "a guess, made by putting other elements into another crystal's structure, and relaxing or resizing it with learned potentials", "slab": {"atoms": 12, "thickness_A": 12.0, "surface_cell": {"a": 3.17, "b": 5.51, "gamma": 90.0}}}, "ground_state": {"method": "r²SCAN+rVV10", "program": "dft", "energy_above_hull_meV_per_atom": 26, "magnetic_order": "ferromagnetic", "kind_of_order_is_decided_in_this_method": false}, "notes_on_the_results": {"notes": ["Another cut of this face gives 0.19 J/m², as the mean of its two sides.", "The remaining notes are on the crystal's structure and ground state.", "The magnetic order is undecided, since the lowest states are too close to rank with confidence."]}, "run_times": {"this_property": ["The learned potential PET-OMat, first guess at the structure, which DFT may not use (12 atoms): 11 s on 4 vCPUs (AMD EPYC).", "The learned potential PET-OMat, screening and relaxations of candidate slabs (at most 96 atoms, 16 faces): 4.4 min on 16 vCPUs (Intel Xeon).", "r²SCAN+rVV10 relaxation in a fixed cell, 2 runs (12 atoms, 84 k-points, spin-polarised, cell with vacuum, 4 steps): 13 to 15 s each on 16 vCPUs (AMD EPYC).", "r²SCAN+rVV10 single point, 3 runs (12 atoms, spin-polarised): from 17 s (180 k-points, cell with vacuum) to 3.4 min (1,080 k-points) on 16 vCPUs, summing to 4.2 min.", "Together these used 2.4 vCPU-hours.", "These runs were for 2 cuts of its faces together."]}}